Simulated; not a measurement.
{"film": "amorphous In–Ga–Zn oxide (In:Ga:Zn = 4:2:3)", "defect": "one H in an oxygen vacancy", "series": "Single H atoms in oxygen vacancies in amorphous In–Ga–Zn oxide (In:Ga:Zn = 4:2:3), from site to site", "method": "Plane-wave PAW DFT in our DFT code, at the one k-point (¼, ¼, ¼) and at the film's own fixed lattice. r²SCAN found the structures, with the middle of a smooth cutoff at 330 eV in the searches and then at 540 eV. HSE06, DD-PBE0 and HISS are single points at those structures, at 510 eV. DD-PBE0 has 1/ε∞ = 0.267 of exact exchange, by the film's calculated ε∞, and HISS is a double range-separated hybrid. An even number of electrons was relaxed without spin, and then tested for a lower magnetic state in r²SCAN, but in the hybrids only at saddles with a narrow gap. \"HSE06, relaxed\" is no single point, but has each structure converged again in HSE06. At each charge DFT relaxed starting structures about the site, and for a full shell that stayed there a learned potential proposed more. The lowest form at the site was taken, which needn't be the lowest in the cell. Where hops were searched, it then settled, step by step, into any lower minimum that it reaches with its electrons kept, either over less than 0.2 eV or, if that minimum is no hop away, by a way no higher than its lowest hop. Values are for the settled form unless they say otherwise. Only forms with the H on metal were searched, and a hydroxyl beside trapped electrons may lie lower. Further electrons count as the defect's if a metal within 4.2 Å of the H has a good share of them, so their trap may be a new bond beside it. Some starts at −1 moved metals or an O by 1 to 3 Å to make room for one, and how fast such a form arises is unknown. The learned potential followed up only the first round of those starts, and only where that gave a new or lower form. A formation energy has the Fermi level at the conduction edge, counts O from ½O₂ and H from ½H₂ at rest, and has Kumagai and Oba's correction for a charge's images. A level (q/q′) is the Fermi level at which those charges tie. Levels are counted from the same method's conduction edge in the perfect cell, with its atoms at rest, so a negative one is in the gap and a positive one in the band. That edge is at Γ, from a 2×2×2 mesh. Electrons that spread over more than a quarter of the atoms are the band's, and give no value. Atoms' shares and charges, lengths and harmonic wavenumbers are r²SCAN's. A free energy adds the ideal gas and three modes for each atom that comes or goes, and no other change in the film's vibrations or edges. To see whether the glass itself had relaxed, each full shell's form was undone, with any missing O put back in the best of up to 25 holes. A form one hop away wasn't, and may include such a gain. It's the end of one of the lowest few hops, and others may end lower. In, Ga and Zn count as bonded to O within 2.65, 2.35 and 2.5 Å, and to H within 2.45, 2.2 and 2.25. A bond to O is broken or made if it passes that by 0.15 Å on both sides. Coordinates are in Å from the O, the vacant site, the H or the middle of two H.", "film's_making": "The film is modelled by 6 cubic, periodic and stoichiometric cells of 168 atoms, with no surface and no hydrogen of their own. A learned potential cooled each from a melt, at 10 K/ps from 1,900 to 700 K, at no pressure. 2 more of this film's cells were dropped for beginning to crystallise. r²SCAN relaxed the cells to zero pressure, though a cube keeps a shear stress of about 1 GPa, and aged them: it put a vacancy (neutral, and +2) or a proton at each O, or a hydride beside each metal atom, relaxed, undid that and relaxed again, and kept any form that was over 0.04 eV lower with no O–O or metal–metal bond. A wider search can still find lower ones. A sputtered or ALD film isn't made so, and its structure may differ.", "known_errors": "At 34 sites r²SCAN's search was repeated with twice the effort and another seed. Of their 60 forms, 49 kept their energy within 0.05 eV. Seven came out lower, by up to 0.4 eV (about 30% of r²SCAN's gap), and four higher, by up to 0.75. Forms in five compositions were relaxed again in cells eight times as large, in r²SCAN at the lower cutoff and with no new search. Some bare vacancies then gave their electrons to the band, and fell by 0.4 to 1.5 eV (30% of r²SCAN's gap or more), so the small cell can hold forms that a film wouldn't. They were all three neutral ones whose filled level lay within 0.3 eV of the conduction edge, three of 13 from there to 0.7, and seven of nine at +1 within 0.6, but none of 13 deeper forms. With electrons kept at the defect, 39 levels moved by 0.05 eV (root mean square; 4% of that gap), and 81 formation energies by 0.06, but 20 others, in which more than five atoms move over 0.5 Å, by 0.18 (15%). At the same structures, 16 r²SCAN levels differed in VASP by 0.04 eV, and 40 formation energies by 0.07 (root mean squares; 3 and 5% of the gap). From each method's conduction edge, 29 levels lay on average 0.57 eV higher in r²SCAN than in the RPA with G₀W₀'s edge, and 0.40 higher in HSE06 (19 and 14% of G₀W₀'s gap). DD-PBE0's and HISS's differed from the RPA's by 2 and 5% of it (root mean squares), though their gaps are 17% wider. Those tests were made before starts that rearrange the film were added at −1. With about twice the starts, that form's energy then stayed within 0.05 eV at 11 of 16 sites, fell at two, by up to 0.7 eV (about half of r²SCAN's gap), and rose at three, by up to 0.5. In cells eight times as large, 20 forms with two electrons trapped beside one H were relaxed again too. Five of the nine whose filled level lay over r²SCAN's conduction edge or within 0.3 eV of it gave them to the band, but none of 11 deeper ones. With their electrons kept, their levels moved by 0.05 eV (root mean square; 3% of r²SCAN's gap). ", "lab_check": "We found no measured thermodynamic level or formation energy of this defect in an amorphous film, so those and their trends with composition are unchecked. In crystalline ZnO, r²SCAN makes H on an O site a shallow donor, as is observed. Five of hydrogen's harmonic wavenumbers in crystalline ZnO and In₂O₃ were 5.3% from measured ones in r²SCAN (root mean square, with the stretches' anharmonicity taken out), which just misses our bar of 5%. This defect's two were 8% low and 5% high. HSE06's gap of amorphous InGaZnO₄ is 21% under measured ones, and DD-PBE0's and HISS's are 8 to 9% over.", "cell": {"atoms": "In32 Ga16 Zn24 O96", "side_Å": 13.03, "film's_density_g/cm³": 6.04}, "site": "cell 6, site 136 (InGaZn), an O that was chosen at random, apart from its cell's others", "that_O_in_the_perfect_film": {"its_metals_(and_how_many_O_each_has)": "Ga at 1.80 Å (4 O), Zn at 2.01 Å (4 O), In at 2.06 Å (5 O)", "Bader_charge_e": -1.3, "electron's_potential_energy_over_the_mean_at_O_eV": -0.19, "atoms_within_3.5_Å_xyz": "O 0.00 0.00 0.00; Ga -1.76 0.36 0.09; Zn 0.44 -1.22 -1.54; In 1.40 0.44 1.45; O 1.31 1.65 -1.97; O -2.60 -0.98 -0.80; O -0.24 -2.83 -0.64; O -2.06 2.08 -0.56; O 2.14 -1.59 1.47; In -0.18 2.92 -1.16; O 0.12 1.64 2.73; O -2.65 0.63 1.70; O 2.80 1.58 0.49; Zn 0.82 -2.96 1.12; O 2.36 -1.47 -1.78"}, "cell's_gap_eV": {"r²SCAN": 1.01, "HSE06": 2.14, "DD-PBE0": 3.0, "HISS": 3.04, "HSE06, relaxed": 2.21}, "calculated_static_permittivity_in_the_correction": 13.1, "charges": [{"charge": "+1", "starting_structures": "26", "hydrogen_is": "H on metal", "hydrogen": [{"nearest_O_Å": 2.803, "its_metals": "Ga at 1.63 Å (3 O), In at 2.00 Å (4 O)", "Bader_charge_e": -0.45}], "from_the_chosen_site_Å": 0.37, "film's_change": {"furthest_move": "Zn by 0.37 Å"}, "atoms_within_3.5_Å_xyz": "H 0.00 0.00 0.00; Ga -1.58 0.36 -0.18; In 1.55 0.47 1.17; Zn 0.65 -1.46 -2.14; O -2.38 -0.95 -1.14; O -1.84 2.05 -0.84; O 2.20 -1.53 1.07; O -0.09 -2.75 -0.97; O 0.26 1.64 2.41; O 1.29 1.50 -2.18; O -2.52 0.62 1.39; Zn 0.95 -2.97 0.83; O 2.91 1.55 0.14; In -0.07 3.01 -1.52", "H's_wavenumbers_cm⁻¹": [1703, 803, 548], "formation_energy_eV": {"r²SCAN": 3.32, "HSE06": 3.42, "DD-PBE0": 3.82, "HISS": 4.09, "HSE06, relaxed": 3.46}, "of_which_the_images'_correction_in_r²SCAN_eV": 0.12, "a_lower_form_one_hop_away": {"hop": "from H on metal to a hydroxyl", "barrier_in_r²SCAN_eV": 1.29, "formation_energy_eV": {"r²SCAN": 3.01, "HSE06": 3.07, "DD-PBE0": 3.48, "HISS": 3.89, "HSE06, relaxed": 3.14}}, "to_add_for_a_free_energy_eV": {"for its O, against 0.2 bar of O₂": {"100 °C": -0.39}, "for its H, against 0.05 bar of H₂": {"100 °C": 0.3, "250 °C": 0.42}, "note": "Those two gases can't be in equilibrium together. In H₂, water sets a far lower potential for O, which wasn't calculated."}}, {"charge": "0", "starting_structures": "6, of which 6 gave electrons to the conduction band", "no_form": "r²SCAN found none here, and the hybrids weren't tried."}, {"charge": "−1", "starting_structures": "69, of which 44 gave electrons to the conduction band, 3 trapped their charge elsewhere in the film and 5 went to another place or bonding", "hydrogen_is": "H on metal", "hydrogen": [{"nearest_O_Å": 2.503, "its_metals": "Zn at 1.65 Å (3 O), Ga at 1.85 Å (3 O)", "Bader_charge_e": -0.48}], "trapped_electrons": {"of_the_highest_filled_level": "In with 4 O has 18% (and gains 0.69 e), Ga with 3 O has 11% (and gains 0.55 e)", "closest_of_those_metals": "In–Ga at 2.71 Å, against 3.45 in the perfect film"}, "from_the_chosen_site_Å": 1.54, "film's_change": {"furthest_move": "O by 0.57 Å", "move_over_0.5_Å": "1 O", "bonds_made": "1 Ga–O"}, "atoms_within_3.5_Å_xyz": "H 0.00 0.00 0.00; Zn 0.85 -1.38 -0.28; Ga -0.91 0.20 1.60; O 1.82 1.64 -0.52; O 0.33 -1.24 -2.19; O -2.12 -1.05 0.92; O -1.50 1.91 0.95; In 0.82 1.04 -2.30; In 0.30 2.85 0.32; O 0.22 -2.88 0.81; O -0.61 2.50 -1.62; Zn -1.50 -0.83 -2.56; In 1.51 0.33 2.81; O 2.80 -1.54 -0.34; O -2.82 0.36 -1.71", "H's_wavenumbers_cm⁻¹": [1487, 930, 710], "trapped_electrons'_Kohn–Sham_level_eV": {"r²SCAN": -0.2, "HSE06": -0.86, "DD-PBE0": -1.66, "HISS": -1.44, "HSE06, relaxed": -0.96}, "formation_energy_eV": {"r²SCAN": 4.93, "HSE06": 4.6, "DD-PBE0": 4.26, "HISS": 4.64, "HSE06, relaxed": 4.54}, "of_which_the_images'_correction_in_r²SCAN_eV": 0.1, "to_add_for_a_free_energy_eV": {"for its O, against 0.2 bar of O₂": {"100 °C": -0.39}, "for its H, against 0.05 bar of H₂": {"100 °C": 0.31}, "note": "Those two gases can't be in equilibrium together. In H₂, water sets a far lower potential for O, which wasn't calculated."}}], "level_(+1/−1)_from_the_conduction_edge_eV": {"r²SCAN": 0.8, "HSE06": 0.59, "DD-PBE0": 0.22, "HISS": 0.28, "HSE06, relaxed": 0.54}, "that_level_with_the_lower_forms_one_hop_away_eV": {"r²SCAN": 0.96, "HSE06": 0.76, "DD-PBE0": 0.39, "HISS": 0.37, "HSE06, relaxed": 0.7}, "stable_charge_at_the_conduction_edge,_before_any_hop": {"r²SCAN": "+1", "HSE06": "+1", "DD-PBE0": "+1", "HISS": "+1", "HSE06, relaxed": "+1"}, "those_methods_agree_on_it": true, "formation_energy_of_this_site's_vacancy_with_no_H,_before_any_settling_elsewhere,_by_charge_eV": {"+2": {"r²SCAN": 4.19, "HSE06": 4.41, "DD-PBE0": 5.19, "HISS": 5.56, "HSE06, relaxed": 4.47}, "0": {"r²SCAN": 3.32, "HSE06": 3.21, "DD-PBE0": 3.26, "HISS": 3.71, "HSE06, relaxed": 3.23}}, "energy_of_filling_it_from_H₂,_for_each_H,_with_electrons_at_the_conduction_edge_eV": {"from charge 0 to +1": {"r²SCAN": 0.0, "HSE06": 0.21, "DD-PBE0": 0.56, "HISS": 0.38, "HSE06, relaxed": 0.23}, "from charge +2 to +1": {"r²SCAN": -0.87, "HSE06": -0.98, "DD-PBE0": -1.37, "HISS": -1.48, "HSE06, relaxed": -1.01}}, "notes": ["At charge −1, in r²SCAN, the highest filled level lies over the conduction edge or within 0.3 eV of it, so in a larger cell the band may take its electrons.", "At charge −1, a start whose charge was trapped further off, and so doesn't count as this defect's, lay 0.5 eV lower in the search.", "At charge −1, a start in which the vacancy or its H went to another place or bonding lay 0.4 eV lower in the search."], "note_on_the_runs": "A run of rough relaxations has up to four, with the time of all and the steps of the longest.", "run_times": ["rough r²SCAN relaxations of a search, in our DFT code, 13 runs (168 atoms): 51 to 457 s each on 8 vCPUs (AMD EPYC).", "relaxations with a learned potential, and not DFT, 2 runs (168 atoms): 9 s each on one shared H100.", "rough r²SCAN relaxations of a search, in our DFT code, 23 runs (168 atoms): 109 to 2,312 s each on 4 vCPUs (AMD EPYC, Intel Xeon).", "r²SCAN relaxation and single point, in our DFT code, 3 runs (168 atoms): 218 to 284 s each on 8 vCPUs (AMD EPYC, Intel Xeon).", "single points in HSE06, DD-PBE0, HISS, with the search for lower states, in our DFT code, 2 runs (168 atoms): 39 to 53 s each on one H200.", "HSE06 relaxation and single point, in our DFT code (168 atoms): 23 s on one H200.", "r²SCAN force constants by finite differences, in our DFT code, 3 runs (168 atoms): 183 to 240 s each on 8 vCPUs (AMD EPYC).", "single points in HSE06, DD-PBE0, HISS, with the search for lower states, in our DFT code (168 atoms): 45 s on one H100.", "HSE06 relaxation and single point, in our DFT code, 2 runs (168 atoms): 25 to 26 s each on one H100.", "the molecule O₂ in each method, in our DFT code (2 atoms): 291 s on 8 vCPUs (AMD EPYC).", "the molecule H₂ in each method, in our DFT code (2 atoms): 179 s on 8 vCPUs (AMD EPYC).", "single points in r²SCAN, HSE06, DD-PBE0, HISS, with the search for lower states, in our DFT code (168 atoms): 136 s on one H200.", "single points in HSE06, with the search for lower states, in our DFT code (168 atoms): 36 s on one H200."]}